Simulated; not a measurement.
{"formula": "Y3PdZn3", "space_group": "Imm2", "property": "magnetic moments under pressure", "method": {"name": "r²SCAN, from cells of slightly less and more volume with the shape and atoms relaxed, at 0 K", "program": "dft", "known_error": "In our tests of r²SCAN on three strongly magnetic metals, the net moment's fall with pressure was within 12% of the measured one in two of them, but three times too small in YFe₂, and in 29 crystals whose d ln m/d ln V was 1 or more, another meta-GGA found no magnetic order in half, and typically differed by a factor of two in the rest."}, "caution": "The crystal's structure or ground state is in some doubt; see the notes after the results.", "structure": {"cell": {"a": 3.739, "b": 4.386, "c": 18.837}, "sites": [["Y", "2a", 0, 0, 0], ["Y", "2a", 0, 0, 0.3763], ["Y", "2b", 0, 0.5, 0.1803], ["Pd", "2b", 0, 0.5, 0.6187], ["Zn", "2a", 0, 0, 0.5436], ["Zn", "2a", 0, 0, 0.8241], ["Zn", "2b", 0, 0.5, 0.7529]], "relaxed_in": "r²SCAN", "starting_structure": "a calculated one from the Alexandria database"}, "values": {"log_moment_slope_with_log_volume": -1.16, "hydrostatic_bulk_modulus_GPa": 68.0}, "ground_state": {"method": "r²SCAN", "program": "dft", "energy_above_hull_meV_per_atom": 52, "magnetic_order": "ferromagnetic", "kind_of_order_is_decided_in_this_method": false}, "notes_on_the_results": {"notes": ["With 2% less and more volume (steps of 0.02 in ln V), and the shape and atoms relaxed, in the same magnetic order, the pressure changes by +1.41 and −1.31 GPa, which is a bulk modulus of 68.0 GPa. Each 1% of volume changes a by 0.58%, b by 0.23% and c by 0.20%.", "The integral of the spin density's size, which is 0.11 μB per atom, changes by +2.18% when squeezed and by −2.47% when stretched, so d ln m/d ln V is −1.16. The net moment changes by +0.023 and −0.021 μB per formula unit.", "The remaining notes are on the crystal's structure and ground state.", "The magnetic order is undecided, since a rougher run with opposed spins, which are slight within the atomic spheres, ended near or below parallel spins and wasn't followed up. DFT often gives a metal weak moments that the real one lacks, so this one's may not be real."]}, "run_times": {"this_property": ["r²SCAN relaxation in a fixed cell, 8 runs (7 atoms, 560 k-points, spin-polarised): from 26 s (2 steps) to 81 s (3 steps) on 16 vCPUs, summing to 6.4 min."]}}